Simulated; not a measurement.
{"formula": "RbHgPdF6", "space_group": "C2", "property": "effective masses", "method": {"name": "r²SCAN without spin–orbit coupling or phonons, as the bare bands' conductivity masses, averaged over each edge's carriers at 300 K", "program": "The DFT code and BoltzTraP2 26.3.1"}, "notes": ["A carrier's mass is the harmonic mean over directions.", "The distance to the next band is the least at one k-point, among the states within 0.1 eV of the edge.", "A density-of-states mass is that of one band with both spins which would hold as many carriers.", "Spin–orbit coupling on its heavy atoms can change the masses markedly.", "The moments are held in their order, which a real crystal may have lost at 300 K. Another order, even of nearly the same energy, can halve or double a heavy mass.", "Values are capped at 50 mₑ. A heavier mass is only rough, and the interpolation's noise can make it far too light.", "Coordinates of k are in the reciprocal axes of the conventional cell.", "The remaining notes are on the crystal's structure and ground state.", "r²SCAN can choose the wrong magnetic order, or give one to a crystal that really has none."], "caution": "Some of these results are doubtful; see the notes after them.", "values": {"electron_mass_mₑ": 37, "electron_masses_by_direction_mₑ": {"at 2° from [101]": 18, "along b": 47, "along [10−1]": "over 50"}, "electron_density_of_states_mass_mₑ": 14, "effective_density_of_conduction_states_at_300_K_per_cm3": 1.2e+21, "conduction_bottom_at": "zone-boundary point k = (0, 1, 0.5)", "distance_to_the_next_conduction_band_of_its_spin_eV": 0.95, "distance_to_the_conduction_bottom_of_the_other_spin_eV": 0.27, "hole_mass_mₑ": 39, "hole_masses_by_direction_mₑ": {"at 9° from a": 19, "at 9° from the normal to the ab plane": "over 50", "along b": "over 50"}, "hole_density_of_states_mass_mₑ": 16, "effective_density_of_valence_states_at_300_K_per_cm3": 1.5e+21, "valence_top_at": "Γ", "distance_to_the_next_valence_band_of_its_spin_eV": 1.04, "distance_to_the_valence_top_of_the_other_spin_eV": 0.9}, "structure": {"cell": {"a": 6.128, "b": 9.642, "c": 5.859, "beta": 92.41}, "sites": [["Rb", "2a", 0, 0, 0], ["Hg", "2b", 0, 0.6787, 0.5], ["Pd", "2b", 0, 0.3282, 0.5], ["F", "4c", 0.1431, 0.4773, 0.6779], ["F", "4c", 0.1571, 0.1864, 0.6814], ["F", "4c", 0.2177, 0.8124, 0.7169]], "relaxed_in": "r²SCAN", "starting_structure": "a calculated one from the Alexandria database"}, "ground_state": {"method": "r²SCAN", "program": "dft", "energy_above_hull_meV_per_atom": 71, "magnetic_order": "ferromagnetic", "kind_of_order_is_decided_in_this_method": false}, "notes_on_the_results": {"notes": ["Electrons, whose edge lies at the zone-boundary point k = (0, 1, 0.5): 18.5 mₑ at 2° from [101], 46.9 along b and 160 along [10−1], with a harmonic mean of 36.7. Their density-of-states mass, that of one band with both spins which would hold as many carriers as all their valleys do, is 13.5 mₑ. At the edge's own wavevector, the next band of its spin lies 2.00 eV higher. Among the states within 0.1 eV of the edge, that vertical distance falls to about 0.95 eV. The other spin's edge lies about 0.27 eV higher.", "Holes, whose edge lies at Γ: 18.6 mₑ at 9° from a, 86 at 9° from the normal to the ab plane and 88 along b, with a harmonic mean of 39.1. Their density-of-states mass, that of one band with both spins which would hold as many carriers as all their valleys do, is 15.6 mₑ. At the edge's own wavevector, the next band of its spin lies 1.21 eV lower. Among the states within 0.1 eV of the edge, that vertical distance falls to about 1.04 eV. The other spin's edge lies about 0.90 eV lower.", "The gap of these bands, 1.38 eV, is well under HSE06's, 3.13, so their edges may be other states than the real ones, or have other shapes.", "The remaining notes are on the crystal's structure and ground state.", "The magnetic order is undecided, since the lowest states are too close to rank with confidence.", "Without a U, the gap in r²SCAN of a compound with moments on an open d shell can be several times too narrow."], "on_the_method": {"known_error": "We have no test on magnets or on bands as narrow as its electrons' and holes', whose masses depend strongly on the functional, and whose real carriers often hop as small polarons."}}, "run_times": {"this_property": ["r²SCAN single point with band energies, 4 runs (9 atoms, 240 k-points, spin-polarised): from 26 s (bands at 88 k-points) to 69 s (bands at 320 k-points) on 16 vCPUs (Intel Xeon), summing to 3.1 min.", "BoltzTraP2, band interpolation and Boltzmann transport (9 atoms, 3 bands, 138 irreducible k-points): 3 s on 4 vCPUs (AMD EPYC).", "Together these used 49 vCPU-minutes."]}}